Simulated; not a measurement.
{"material": "amorphous Al₆₁Li₂₀Sr₁₉ oxide", "family": "silicate glasses and oxynitrides", "design": {"base": "Al", "second": "Sr", "second_percent": 19, "third": "Li", "third_percent": 20, "fourth": null, "fourth_percent": 0, "nitrogen": 0}, "nominal_atomic_percent": {"Al": 27.66, "Li": 9.07, "O": 54.65, "Sr": 8.62}, "method": "One cell of this glass, which learned potentials quenched from the melt and DFT then relaxed. One cell's values scatter about the glass's. Springs kept the hot anions from pairing. So fast a quench leaves more disorder than a real glass has, and the composition may really crystallise or unmix. VASP then calculated the cells in r²SCAN+rVV10 at one k-point, without spin. A cell counts as relaxed if no force is over 0.15 eV/Å. A learned potential proposes how the ions follow a strain or a field, and directions in which it slides are pinned. That can leave one cell's modulus a fifth too high. The moduli are Voigt's averages, an upper bound. Neighbours are counted within 1.32 times the cation's usual distance to its three nearest anions, and their means are over the cations. The mean bond length averages each kind of bond's median. The formation energy is from the elements' crystals and molecules, whose runs had their own cutoff and k-meshes, with no correction. The electrons' responses are plain r²SCAN's. The spectrum is of independent electrons on a finer mesh, with the empty bands raised by HSE06's shift. Tauc's line is fitted where α is 30,000 to 200,000 per cm, and no gap is given where it ends well below the cells' lowest transitions. The index is at 633 nm, from ε∞ in a finite field, with that spectrum's dispersion.", "check_against_measurements": {"summary": "Against measurements on dense films and bulk glasses of oxides and oxynitrides, this method's mean error, and its root-mean-square error in a change, were: density 1% low and 5% (45 cases); Young's modulus 18% low and 21% (29 cases); index 1% high and 3% (34 cases); dielectric constant κ 3% low and 37% (76 cases); Tauc gap 13% low and 23% (31 cases, and 1 with no value). Over amorphous materials of all sorts, they were 1% high and 2% for 50 bond lengths, and 1% high and 13% for 53 coordination numbers. No formation energy or thermal conductivity was compared.", "properties": {"density": {"bar": "met", "least_change_taken_as_resolved": "12%"}, "Young's modulus": {"bar": "missed, with an error in a change of 21% (23% among films), against a bar of 11% and 64% for predicting no change", "least_change_taken_as_resolved": "26%"}, "refractive index": {"bar": "missed, with an error in a change of 4.1% among films, against a bar of 3.5% and 19% for predicting no change", "least_change_taken_as_resolved": "7%"}, "dielectric constant κ": {"bar": "missed, with an error in a change of 37% (45% among films), against a bar of 15% and 90% for predicting no change", "least_change_taken_as_resolved": "45%"}, "Tauc gap": {"bar": "missed, with an error in a change of 23%, against a bar of 9% and 39% for predicting no change", "least_change_taken_as_resolved": "26%"}, "mean bond length": {"bar": "missed, with an error in a change of 2.7% among films, against a bar of 2% and 22% for predicting no change", "least_change_taken_as_resolved": "4%"}, "mean coordination number": {"bar": "missed, with an error in a change of 13% (15% among films), against a bar of 10% and 69% for predicting no change", "least_change_taken_as_resolved": "17%"}}}, "atoms_in_the_cell": {"Al": 27, "Li": 9, "O": 53, "Sr": 8}, "density_g_per_cm3": 3.227, "youngs_modulus_gpa": 99.055, "mean_coordination": 4.614, "mean_bond_length_angstrom": 2.039, "formation_energy_ev_per_atom": -3.098, "bulk_modulus_gpa": 75.336, "shear_modulus_gpa": 38.668, "failures": [], "structure_from_the_learned_potential": {"cubic_cell_side_angstrom": 10.657, "positions_angstrom": {"Al": [[9.679, 9.515, 1.03], [1.621, 9.808, 9.669], [4.828, 6.171, 7.004], [2.307, 7.216, 0.264], [0.661, 3.955, 3.802], [1.992, 10.562, 4.195], [9.913, 5.065, 6.906], [8.683, 4.972, 2.173], [7.705, 6.989, 7.088], [1.924, 2.097, 6.085], [8.226, 10.254, 7.667], [0.545, 1.543, 1.973], [7.004, 10.157, 10.492], [5.801, 0.949, 2.264], [3.071, 10.038, 1.561], [6.459, 6.245, 4.193], [8.35, 5.128, 9.622], [4.472, 5.112, 10.146], [9.83, 6.137, 4.363], [0.935, 8.45, 3.236], [5.686, 9.078, 7.951], [2.297, 4.649, 6.43], [6.023, 3.92, 1.969], [8.584, 2.578, 8.07], [1.985, 4.244, 1.173], [0.187, 0.598, 7.603], [5.837, 1.486, 7.34]], "Li": [[4.314, 3.292, 7.914], [6.501, 2.253, 10.081], [8.234, 1.736, 1.702], [6.64, 4.39, 7.908], [9.648, 0.824, 10.126], [3.717, 0.52, 8.769], [10.392, 6.489, 1.176], [3.965, 7.992, 9.301], [3.989, 2.158, 0.113]], "O": [[2.549, 3.125, 7.4], [5.517, 2.861, 6.317], [10.18, 4.585, 5.123], [5.693, 4.776, 3.525], [5.616, 7.562, 3.508], [7.685, 1.257, 7.039], [8.564, 5.739, 0.621], [9.806, 9.931, 7.086], [2.351, 8.344, 1.7], [1.731, 10.626, 8.104], [9.229, 6.682, 6.24], [5.249, 10.511, 7.072], [4.777, 5.072, 8.388], [8.137, 6.038, 3.615], [1.873, 3.571, 5.106], [2.053, 8.123, 9.441], [8.034, 0.139, 9.275], [0.026, 2.349, 3.432], [10.355, 8.251, 2.007], [4.98, 2.512, 2.011], [0.978, 2.81, 0.842], [5.105, 1.874, 8.907], [7.317, 8.754, 7.255], [5.727, 9.185, 9.704], [0.003, 9.889, 10.26], [3.249, 3.933, 10.597], [4.63, 10.31, 2.289], [2.28, 4.401, 2.861], [1.362, 5.78, 0.514], [7.989, 9.08, 0.787], [10.094, 1.847, 8.621], [6.753, 0.957, 3.745], [1.031, 5.551, 7.119], [9.733, 0.586, 1.621], [9.833, 5.09, 8.728], [3.638, 5.602, 5.852], [6.731, 0.939, 0.79], [4.595, 7.815, 7.505], [0.397, 9.83, 4.257], [4.004, 6.728, 0.051], [1.939, 0.466, 2.463], [0.676, 7.081, 4.329], [2.934, 1.006, 5.154], [7.737, 3.51, 2.265], [2.949, 10.588, 10.558], [6.407, 6.237, 6.021], [0.342, 1.478, 6.131], [7.365, 6.215, 8.608], [10.314, 5.128, 2.733], [7.729, 3.429, 9.371], [8.527, 3.856, 6.884], [5.86, 4.846, 0.528], [2.722, 8.951, 4.194]], "Sr": [[0.906, 8.047, 6.71], [3.313, 6.602, 3.543], [1.024, 3.757, 9.218], [4.061, 3.039, 4.225], [6.377, 7.319, 0.93], [5.083, 9.675, 4.65], [7.458, 3.225, 4.886], [9.326, 0.594, 4.547]]}}, "structure_relaxed_by_dft": {"cubic_cell_side_angstrom": 10.639, "positions_angstrom": {"Al": [[9.643, 9.483, 1.037], [1.614, 9.78, 9.65], [4.811, 6.176, 6.99], [2.299, 7.201, 0.277], [0.664, 3.943, 3.797], [2.001, 10.536, 4.204], [9.901, 5.081, 6.883], [8.676, 4.958, 2.164], [7.698, 7.0, 7.068], [1.925, 2.091, 6.069], [8.208, 10.232, 7.643], [0.541, 1.534, 1.979], [6.97, 10.141, 10.479], [5.791, 0.938, 2.269], [3.059, 10.037, 1.554], [6.459, 6.238, 4.206], [8.321, 5.137, 9.598], [4.46, 5.103, 10.152], [9.834, 6.13, 4.336], [0.94, 8.419, 3.204], [5.655, 9.076, 7.931], [2.299, 4.647, 6.421], [6.013, 3.905, 1.976], [8.582, 2.59, 8.049], [1.987, 4.22, 1.175], [0.186, 0.583, 7.569], [5.827, 1.508, 7.35]], "Li": [[4.29, 3.309, 7.948], [6.455, 2.325, 10.099], [8.233, 1.742, 1.674], [6.619, 4.372, 7.813], [9.633, 0.81, 10.098], [3.684, 0.501, 8.661], [10.363, 6.477, 1.142], [3.996, 7.954, 9.313], [3.945, 2.073, 0.048]], "O": [[2.538, 3.115, 7.393], [5.538, 2.92, 6.358], [10.182, 4.589, 5.112], [5.698, 4.783, 3.518], [5.622, 7.559, 3.517], [7.664, 1.263, 7.051], [8.543, 5.736, 0.618], [9.782, 9.904, 7.052], [2.309, 8.349, 1.704], [1.722, 10.572, 8.069], [9.215, 6.695, 6.202], [5.203, 10.527, 7.086], [4.736, 5.105, 8.393], [8.131, 6.032, 3.608], [1.875, 3.566, 5.101], [2.082, 8.105, 9.434], [8.034, 0.084, 9.266], [0.016, 2.336, 3.435], [10.297, 8.213, 2.022], [4.972, 2.502, 2.057], [0.964, 2.797, 0.845], [5.077, 1.878, 8.913], [7.273, 8.759, 7.194], [5.702, 9.154, 9.687], [0.0, 9.838, 10.255], [3.251, 3.907, 10.586], [4.626, 10.273, 2.273], [2.281, 4.384, 2.864], [1.363, 5.759, 0.515], [7.941, 9.083, 0.832], [10.089, 1.843, 8.582], [6.733, 0.939, 3.763], [1.038, 5.561, 7.103], [9.722, 0.563, 1.635], [9.808, 5.095, 8.702], [3.641, 5.591, 5.824], [6.71, 0.952, 0.786], [4.56, 7.824, 7.465], [0.414, 9.784, 4.248], [4.0, 6.709, 0.123], [1.937, 0.467, 2.475], [0.72, 7.042, 4.296], [2.955, 1.004, 5.15], [7.728, 3.5, 2.266], [2.922, 10.599, 10.536], [6.395, 6.228, 6.022], [0.354, 1.441, 6.084], [7.35, 6.231, 8.585], [10.305, 5.11, 2.72], [7.719, 3.434, 9.341], [8.524, 3.858, 6.852], [5.86, 4.816, 0.524], [2.744, 8.93, 4.209]], "Sr": [[0.968, 8.055, 6.644], [3.327, 6.593, 3.523], [1.023, 3.78, 9.207], [4.082, 3.065, 4.255], [6.376, 7.309, 0.99], [5.068, 9.659, 4.668], [7.467, 3.204, 4.869], [9.294, 0.541, 4.504]]}}, "run_times": ["melt and quench on the learned potential PET-MAD-S 1.6 (with VASP's single points, to correct its pressure), 6 runs (97 to 104 atoms): 2,669 to 3,141 s each on 4 vCPUs (Intel Xeon).", "r²SCAN+rVV10 relaxation in VASP, 6 runs (97 to 104 atoms): 195 to 380 s each on 16 vCPUs (AMD EPYC, Intel Xeon).", "r²SCAN response to a field in VASP, 4 runs (97 to 99 atoms): 682 to 5,268 s each on 16 vCPUs (AMD EPYC, Intel Xeon).", "r²SCAN+rVV10 force constants in VASP, 4 runs (97 to 99 atoms): 382 to 772 s each on 16 vCPUs (AMD EPYC, Intel Xeon).", "r²SCAN+rVV10 elastic constants in VASP, 6 runs (97 to 104 atoms): 715 to 1,340 s each on 16 vCPUs (AMD EPYC, Intel Xeon).", "HSE06 levels in VASP, 4 runs (97 to 99 atoms): 80 to 174 s each on 16 vCPUs (AMD EPYC, Intel Xeon).", "r²SCAN optical spectrum in VASP, 4 runs (97 to 99 atoms): 403 to 483 s each on 16 vCPUs (AMD EPYC, Intel Xeon)."]}